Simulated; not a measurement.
{"step": "Si2Cl6* → SiCl2SiCl3* + Cl*", "face": "TaSi₂(10-12)", "about": "Part of a network of reactions for the thermal atomic layer deposition of TaSi2 on itself. The slab was cut from the crystal at rev-vdW-DF2's lattice (a = 4.800, c = 6.586 Å), and is 7.6 Å thick, with its lowest 52% of atoms held and Si outermost. In rev-vdW-DF2 it had the lowest surface energy of 24 endings of 6 low-index faces that aren't polar, each in its smallest cell, at chemical potentials midway between those of the film's equilibria with its two neighbouring solids. In rev-vdW-DF2's tests of this slab with Cl, CO and an adatom, a finer k-mesh than the energies' moved an energy of adsorption by up to 0.009 eV (0.6%), a wider cell (where the site was the same) by 0.01 eV (0.7%), and more held layers by 0.06 eV (3.8%), where the percentages are of those energies' mean size.", "method": "Plane-wave PAW DFT in our DFT code. rev-vdW-DF2 made the structures and vibrations, from starts that learned potentials proposed, and r²SCAN+rVV10, optB88-vdW and RPBE are single points on those structures. optB88-vdW is close kin to rev-vdW-DF2, so their agreement shows little, and RPBE has no dispersion, so it binds large fragments too weakly. A star marks what is adsorbed. Each fragment is alone in its cell on a clean face, where a film that grows is crowded and rough. Energies are electronic, with no zero-point energy unless they say so. The slab is Ta27Si60, with its lowest 45 atoms held, in a cell of 1.53 nm² by 27.5 Å, with a dipole correction. Its k-mesh is 2×2 shifted for structures and 3×3 shifted for energies, which are extrapolated from a Gaussian smearing of 0.2 eV. Each energy had a search for lower electronic states. rev-vdW-DF2's also tested for a magnet, and the other methods have spin only where it found one. Wavenumbers are with the slab held still, so by the reduced mass the stretch of a bond to one of its atoms is too low, by up to about half where that atom is much the lighter. Reactants and products are each at their lowest found, and apart, from runs that aren't among those timed here. For a metal complex that any cycle doses, a whole silane, H2, O2, O3 and N2O, that is only among the forms in which it lands from the gas. Free molecules and solids were relaxed in rev-vdW-DF2 too, in cells and meshes of their own, and each method has one cutoff for them and the slab. Atoms count as bonded within 1.22 times the sum of their covalent radii plus 0.1 Å, and hollows of different stacking aren't told apart.", "search": "The learned potential PET-MAD began 18 scans and 40 guesses with the bonds half made, and refined the lowest, which it also tried at 24 other places. Another learned potential climbed from 32 copies of the lowest tops. DFT tried 4 of the lowest paths, and a lower one may exist. Moves between sites and conformers are taken to be faster than the step. One calculator jumped between all these structures, which is the likely cause of any warning on its trajectory's energy.", "known_errors": ["Against 15 barriers of small molecules on Ru, Rh, Ir and NiAl, derived from measurements (three are those of functionals that match molecular beams, one of them RPBE), the mean absolute error was 0.41 eV (46% of the mean size) in rev-vdW-DF2, 0.50 (55%) in r²SCAN+rVV10, 0.35 (39%) in optB88-vdW and 0.16 (18%) in RPBE. On average rev-vdW-DF2 put the 7 from the gas 0.56 eV (77%) too low, the 5 splittings on the surface 0.29 eV (31%) too low and the 3 recombinations 0.28 eV (22%) too high. In rev-vdW-DF2, 29 differences between them of over 0.2 eV (0.87 on average) were 58% off, and 86% had the right sign. So rev-vdW-DF2 missed our pass mark (0.2 eV and 25%, with differences under 50% off and 85% right in sign). RPBE met it. Trends between faces are barely tested. No measured case had a halogen, a precursor or a large ligand, or was on Mo or a silicide.", "A random 162 steps were searched again on PET-MAD alone, about three times as hard and from another seed. In rev-vdW-DF2 its top was over 0.1 eV lower (about 14% of a typical barrier) in 24, and that much higher in 11. Only 10 of the lower ones were converged saddles that lead to the products, and those were at most 0.5 eV lower.", "As a test of the program alone, VASP made r²SCAN+rVV10 single points on the same structures for 1099 steps of smaller fragments without spin. Its barriers differed from our DFT code's by a mean 0.004 eV (0.6% of their mean size), and by at most 0.03."], "outcome": "The top is a saddle that was converged on DFT's forces, with a negative curvature along its mode. DFT relaxations from its two sides gave the structures before and after it. Those could stop at 0.05 eV/Å, so either may be a shelf and no true minimum.", "top_above_the_reactants_eV": {"rev-vdW-DF2": 0.31, "r²SCAN+rVV10": 0.42, "optB88-vdW": 0.36, "RPBE": 0.74, "range": "0.43 eV, 94% of their mean size (0.11 eV without RPBE)"}, "top_above_the_free_molecule_eV": {"rev-vdW-DF2": -0.21, "r²SCAN+rVV10": -0.12, "optB88-vdW": -0.31, "RPBE": 1.15, "range": "1.46 eV, 326% of their mean size (0.19 eV without RPBE)", "signs": "differ, but only by RPBE's"}, "reaction_energy_eV": {"rev-vdW-DF2": -1.25, "r²SCAN+rVV10": -1.24, "optB88-vdW": -1.13, "RPBE": -0.65, "range": "0.60 eV, 56% of their mean size (0.12 eV without RPBE)", "signs": "agree"}, "rates": {"about": "By transition-state theory, at kT/h over the highest in free energy of the top and the two sides, with no tunnelling, diffusion or count of equivalent paths. Where two fragments meet, a constant is per site, and is to be multiplied by both coverages. The adsorbate's atoms vibrate harmonically on a rigid slab, with imaginary modes and those under 50 cm⁻¹ raised to that, which understates the entropy of what is loosely bound.", "°C": [200, 300, 400], "forward": {"rev-vdW-DF2_zero_point_change_to_the_top_eV": -0.02, "rev-vdW-DF2_prefactor_over_the_top_at_300_°C_per_s": "1.1e+12", "log10_rate_constant_per_s": {"rev-vdW-DF2": [8.9, 9.5, 9.9], "r²SCAN+rVV10": [7.8, 8.5, 9.1], "optB88-vdW": [8.4, 9.0, 9.5], "RPBE": [4.4, 5.7, 6.7], "range": [4.5, 3.8, 3.2], "range_without_RPBE": [1.1, 1.0, 0.8]}}, "backward": {"rev-vdW-DF2_zero_point_change_to_the_top_eV": 0.0, "rev-vdW-DF2_prefactor_over_the_top_at_300_°C_per_s": "2.4e+12", "log10_rate_constant_per_s": {"rev-vdW-DF2": [-4.3, -1.4, 0.6], "r²SCAN+rVV10": [-5.4, -2.3, -0.1], "optB88-vdW": [-3.5, -0.8, 1.2], "RPBE": [-2.4, 0.2, 2.0], "range": [3.0, 2.5, 2.1], "range_without_RPBE": [1.9, 1.5, 1.3]}}, "from_the_gas": {"about": "Of an ideal gas that is trapped at every collision, and then either leaves or takes this step, on 15 sites a nm².", "collisions_per_site_and_s_at_10_Pa": [4900.0, 4500.0, 4100.0], "log10_chance_per_collision": {"rev-vdW-DF2": [-3.2, -3.4, -3.6], "r²SCAN+rVV10": [-4.2, -4.2, -4.2], "optB88-vdW": [-2.2, -2.6, -2.8], "RPBE": [-17.8, -15.4, -13.8], "range": [15.6, 12.8, 11.0], "range_without_RPBE": [2.0, 1.6, 1.4]}}}, "in_rev-vdW-DF2": {"apart": {"Si2Cl6*": "no bond to the slab", "Cl*": "Cl to 1 Si and 1 Ta", "SiCl2SiCl3*": "Si to 1 Si and 1 Ta"}, "along_the_path": {"before": {"eV_against_the_top_on_the_structures_mesh": -0.29, "parting_Si2–Cl3_Å": 2.05, "bonded": "no bond to the slab"}, "top": {"eV_against_the_top_on_the_structures_mesh": 0.0, "parting_Si2–Cl3_Å": 2.2, "bonded": "Cl to 1 Ta"}, "after": {"eV_against_the_top_on_the_structures_mesh": -0.92, "parting_Si2–Cl3_Å": 3.55, "bonded": "Si to 1 Si; Cl to 1 Si and 1 Ta"}}, "at_the_top": {"bonds_to_the_slab_Å": {"Cl3–Ta(s)": [2.67]}, "own_bonds_Å": {"Cl1–Si2": 2.07, "Si2–Cl3": 2.2, "Si2–Cl4": 2.1, "Si2–Si5": 2.37, "Si5–Cl6": 2.06, "Si5–Cl7": 2.05, "Si5–Cl8": 2.06}, "bader_charge_e": -0.34, "bader_charges_e": {"Cl1": -0.73, "Si2": 1.88, "Cl3": -0.71, "Cl4": -0.71, "Si5": 2.11, "Cl6": -0.74, "Cl7": -0.71, "Cl8": -0.73}, "work_function_eV": {"clean": 4.94, "with_it": 5.17}, "d_band_centre_of_the_bonded_atoms_when_clean_eV": 0.62, "largest_move_of_a_slab_atom_Å": 0.18, "wavenumbers_cm-1": "39i 11 32 39 48 59 74 76 96 100 126 131 165 172 183 209 236 277 380 439 496 541 546 562", "structure_Å": "Cl1 0.00 0.00 2.59; Si2 1.47 1.42 2.91; Cl3 1.00 3.33 1.92; Cl4 0.99 2.19 4.81; Si5 3.57 0.46 3.45; Cl6 5.09 1.64 2.70; Cl7 3.90 0.24 5.46; Cl8 3.63 -1.41 2.60; Ta(s) 0.60 2.98 -0.69"}}, "notes": ["Si2Cl6* is taken as it lands from the gas, with no full bond from its Si to the slab. A form with one may be much lower, and may be the one in which it lands on another face.", "In RPBE the reactant lies above the free molecule at this structure, so that method's rates here mean little."], "run_times": ["a search for a fragment's poses with the learned potential PET-MAD (95 atoms): 950 s on 16 vCPUs (AMD EPYC).", "a search for a step's saddles with the learned potential PET-MAD (95 atoms): 1,772 s on 16 vCPUs (AMD EPYC).", "rev-vdW-DF2 search for a saddle and its ends in our DFT code, with the learned potential PET-MAD choosing the steps, 2 runs (95 atoms): 1,082 to 1,513 s each on 16 vCPUs (AMD EPYC).", "rev-vdW-DF2 relaxation of a slab in our DFT code (87 atoms): 36 s on 16 vCPUs (AMD EPYC).", "rev-vdW-DF2 single point on a slab in our DFT code, with a search for lower electronic states, 3 runs (87 to 95 atoms): 43 to 578 s each on 16 vCPUs (AMD EPYC).", "r²SCAN+rVV10 single point on a slab in our DFT code, with a search for lower electronic states, 2 runs (87 to 95 atoms): 304 to 309 s each on 16 vCPUs (AMD EPYC).", "optB88-vdW single point on a slab in our DFT code, with a search for lower electronic states, 2 runs (87 to 95 atoms): 104 to 106 s each on 16 vCPUs (AMD EPYC).", "RPBE single point on a slab in our DFT code, with a search for lower electronic states, 2 runs (87 to 95 atoms): 67 to 83 s each on 16 vCPUs (AMD EPYC).", "searches for saddles and their ends with a learned potential, and not DFT (95 atoms): 22 s on one shared H100.", "rev-vdW-DF2 force constants of an adsorbate by finite differences in our DFT code, 2 runs (95 atoms): 665 to 728 s each on 16 vCPUs (AMD EPYC)."]}